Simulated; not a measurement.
{"formula": "La4Co2Sn5", "space_group": "C2/m", "property": "Bader charges", "method": {"name": "r²SCAN, with Bader's analysis of the density", "program": "our DFT code", "known_error": "In our tests on over 100 crystals, our DFT code's and VASP's mean charges of an element differed by 0.01 e in the median, and by about 0.3 e at most, in perchlorates, where our DFT code's match a calculation with all the electrons."}, "notes": ["Sites are numbered by element in the order of the structure's list, and are given only where an element's atoms differ by 0.05 e or more.", "A Bader charge is not an oxidation state: in a salt it's usually smaller, and in an alloy it also counts how the atoms share the space.", "Our own script averages the atoms' charges, and gives any maximum of the density on a bond between two like atoms of a non-metal or metalloid to those atoms.", "Electrons between the atoms, as in an electride, count as an atom's unless the density has a maximum there.", "The values leave out spin–orbit coupling.", "The remaining notes are on the crystal's structure and ground state.", "r²SCAN puts the magnetic metals Cr, Fe and Co too low in energy beside many of their compounds, so one that has been made can seem unstable, most of all where that element is among its competing phases.", "r²SCAN can give a metal moments that are too large, or that the real one lacks, and can choose the wrong order."], "structure": {"cell": {"a": 14.589, "b": 4.675, "c": 11.191, "beta": 129.34}, "sites": [["La", "4i", 0.0647, 0, 0.725], ["La", "4i", 0.3338, 0, 0.7193], ["Co", "4i", 0.2272, 0, 0.1432], ["Sn", "2a", 0, 0, 0], ["Sn", "4i", 0.3484, 0, 0.0237], ["Sn", "4i", 0.3752, 0, 0.4464]], "relaxed_in": "r²SCAN", "starting_structure": "a calculated one from the Materials Project"}, "values": {"mean_charges_e": {"La": 1.36, "Co": -0.4, "Sn": -0.93}, "charges_of_unlike_sites_e": {"Sn1": -0.69, "Sn2": -0.72, "Sn3": -1.26}, "mean_basin_volumes_Å3": {"La": 25.2, "Co": 16.9, "Sn": 32.1}}, "ground_state": {"method": "r²SCAN", "program": "our DFT code", "energy_above_hull_meV_per_atom": 52, "magnetic_order": "antiferromagnetic"}, "run_times": {"this_property": ["Our DFT code, r²SCAN single point with Bader charges (22 atoms, 192 k-points, spin-polarised): 2.6 min on 16 vCPUs (AMD EPYC)."]}}